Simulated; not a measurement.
{"conductor": "CoSi2 (fluorite)", "space_group": "Fm-3m (225)", "shape": "a free-standing (111) film with both faces ending in Si that, as cut, lies 1.53 Å above the next layer, of Si", "atoms_in_the_bare_cut's_repeat": "Co3Si8", "nominal_thickness_nm_at_r²SCAN's_lattice": 1.12, "series": ["The (111) films of CoSi2 (fluorite) with both faces ending in Si that, as cut, lies 1.53 Å above the next layer, of Si", "Conductors' bare films of about 1.15 nm in thickness"], "about": "The ballistic conductance counts the channels that are open along the current, with the atoms at rest. It's the most that this perfect periodic structure could pass, with ideal contacts, and isn't a resistivity: a real line conducts far less once it's longer than a mean free path, and roughness can scatter its surface's states most.", "method": "Plane-wave PAW DFT in VASP, in r²SCAN, PBEsol and RPBE, at 450 eV, with the datasets Si and Co, about 15 Å of vacuum and no dipole correction. The structure is r²SCAN's, and in PBEsol and RPBE it's scaled evenly to that method's own bulk volume, without being relaxed again. The self-consistent run, which gives the work function, has a Gaussian smearing of 0.06 eV, and k-points that span 60 Å or more. In its fixed potential we took the bands and their slopes at 553 k-points in r²SCAN, on a mesh that is 3 times as fine near the Fermi level. Our own script then continued each level linearly across its cell of that mesh, found the chemical potential at 300 K, and averaged the number of open channels over the electrons' energies. The bulk's values are calculated likewise, along the same direction. The nominal thickness is that of a layer that holds the conductor's atoms at the bulk's mean volume for an atom. The excess energy is at 0 K, over as much of the bulk crystal as its atoms make, with the rest as diamond Si. That is a lower bound, as the conductor may form a richer compound before it can stand beside that element. 1 fΩ m² is 10⁻¹⁵ Ω m², and one quantum is 77.5 µS.", "structure_found_by": "It's a flat cut through the crystal. It keeps r²SCAN's bulk lattice along its plane, in the shortest repeat. PBEsol relaxed all its atoms, both as cut and from a shaken start with no symmetry. The shaken one ended no lower, to within 5 meV, so r²SCAN then relaxed the other. Longer repeats and other packings weren't searched, so it needn't be the lowest form, and a real film might reconstruct or break up. r²SCAN's relaxation has 0.1 eV of smearing, and k-points that span 40 Å or more. With those it also tried a start with parallel moments and one with mixed signs. No moment of 0.1 μB stayed that lowers the cell by 3 meV, so the final runs start with no spin.", "tests": "Our sums gave free electrons' exact conductance within 1% in one, two and three dimensions, but they can miscount at a node or a small gap, usually upwards, unless the mesh there is very fine. Several metals' bulk conductances are within about 1% of those that a second code, our DFT code, gave by another method, and CoSi's and CuAl2's within 3%. A finer mesh moved most tested bulks' by at most about 1%. In seven films, of Cu, Ru, Mo, NiAl, MoP, CoSi and NbAs, a cutoff of 600 eV, 5 Å more vacuum, denser k-points or a finer mesh for the bands moved r²SCAN's conductance by at most 1.1%, its excess energy by 0.4% and its work function by 0.03 eV (0.7%). ", "lab_check": "The conductance hasn't been checked against measurements. The work functions missed our check, on 24 clean faces of ten elements, in films of 1.5 nm or more, against Derry, Kern and Worth's recommended values (as arXiv:1902.07811 quotes them). On average r²SCAN's were 0.28 eV (5.9%) off, PBEsol's 0.20 eV (4.2%) and RPBE's 0.41 eV (8.7%), mostly too low, where our mark was 5%. Their changes between faces were 38 to 43% off, against a mark of 35%, though about 89% had the right sign.", "results": {"r²SCAN": {"ballistic_conductance_along": {"[10-1]": {"in_quanta_of_2e2_over_h_per_nm_of_width": 10.3, "per_area_of_the_cross_section_per_fOhm_m2": 0.707, "the_bulk's_per_fOhm_m2": 0.799, "over_the_bulk's": 0.885, "quanta_with_the_chemical_potential_shifted_by_eV": {"-0.2": 11.2, "-0.1": 10.4, "+0.1": 10.3, "+0.2": 9.98}, "conductivity_over_the_bulk's_if_all_states_had_one_lifetime": 0.615}, "[1-21]": {"in_quanta_of_2e2_over_h_per_nm_of_width": 10.3, "per_area_of_the_cross_section_per_fOhm_m2": 0.708, "the_bulk's_per_fOhm_m2": 0.812, "over_the_bulk's": 0.872, "quanta_with_the_chemical_potential_shifted_by_eV": {"-0.2": 11.5, "-0.1": 10.5, "+0.1": 10.3, "+0.2": 10.1}, "conductivity_over_the_bulk's_if_all_states_had_one_lifetime": 0.615}}, "density_of_states_at_the_chemical_potential_per_eV_and_atom_of_the_conductor": 0.394, "the_bulk's_density_of_states": 0.32, "work_function_eV": 5.73, "excess_energy_eV_per_atom": 0.289, "excess_energy_per_nominal_surface_J_m2": 2.09}, "PBEsol": {"lengths_scaled_by": 0.9999, "ballistic_conductance_along": {"[10-1]": {"in_quanta_of_2e2_over_h_per_nm_of_width": 10.7, "per_area_of_the_cross_section_per_fOhm_m2": 0.737, "the_bulk's_per_fOhm_m2": 0.804, "over_the_bulk's": 0.916, "quanta_with_the_chemical_potential_shifted_by_eV": {"-0.2": 11.7, "-0.1": 10.8, "+0.1": 10.5, "+0.2": 10.2}, "conductivity_over_the_bulk's_if_all_states_had_one_lifetime": 0.594}, "[1-21]": {"in_quanta_of_2e2_over_h_per_nm_of_width": 10.7, "per_area_of_the_cross_section_per_fOhm_m2": 0.74, "the_bulk's_per_fOhm_m2": 0.819, "over_the_bulk's": 0.903, "quanta_with_the_chemical_potential_shifted_by_eV": {"-0.2": 11.9, "-0.1": 10.9, "+0.1": 10.6, "+0.2": 10.4}, "conductivity_over_the_bulk's_if_all_states_had_one_lifetime": 0.594}}, "density_of_states_at_the_chemical_potential_per_eV_and_atom_of_the_conductor": 0.45, "the_bulk's_density_of_states": 0.337, "work_function_eV": 5.58, "excess_energy_eV_per_atom": 0.27, "excess_energy_per_nominal_surface_J_m2": 1.95}, "RPBE": {"lengths_scaled_by": 1.0134, "ballistic_conductance_along": {"[10-1]": {"in_quanta_of_2e2_over_h_per_nm_of_width": 10.0, "per_area_of_the_cross_section_per_fOhm_m2": 0.68, "the_bulk's_per_fOhm_m2": 0.783, "over_the_bulk's": 0.868, "quanta_with_the_chemical_potential_shifted_by_eV": {"-0.2": 11.3, "-0.1": 10.3, "+0.1": 9.99, "+0.2": 9.82}, "conductivity_over_the_bulk's_if_all_states_had_one_lifetime": 0.568}, "[1-21]": {"in_quanta_of_2e2_over_h_per_nm_of_width": 10.0, "per_area_of_the_cross_section_per_fOhm_m2": 0.681, "the_bulk's_per_fOhm_m2": 0.798, "over_the_bulk's": 0.854, "quanta_with_the_chemical_potential_shifted_by_eV": {"-0.2": 11.5, "-0.1": 10.3, "+0.1": 10.0, "+0.2": 9.97}, "conductivity_over_the_bulk's_if_all_states_had_one_lifetime": 0.568}}, "density_of_states_at_the_chemical_potential_per_eV_and_atom_of_the_conductor": 0.447, "the_bulk's_density_of_states": 0.354, "work_function_eV": 5.43, "excess_energy_eV_per_atom": 0.24, "excess_energy_per_nominal_surface_J_m2": 1.68}}, "agreement_on_the_conductance_per_area": {"[10-1]": {"range_across_methods_as_percent_of_their_mean": 8, "it_is": "below the bulk's in every method"}, "[1-21]": {"range_across_methods_as_percent_of_their_mean": 8, "it_is": "below the bulk's in every method"}}, "inside_the_film": {"about": "In r²SCAN. The shares of the conductance along [10-1] weigh each state by its projections on the atoms' spheres, which favour d orbitals.", "layers": 11, "spacings_of_the_top_layers_in_the_bulk_and_here_A": [[1.534, 1.42], [0.767, 0.864], [0.767, 0.832]], "percent_of_the_conductance_by_layer_from_the_top": [["Si", 5.5], ["Si", 3.9], ["Co", 24.7], ["Si", 3.2], ["Si", 2.7], ["Co", 20.0], ["Si", 2.7], ["Si", 3.2], ["Co", 24.7], ["Si", 3.9], ["Si", 5.5]]}, "structure_in_r²SCAN": {"repeat_A": [[3.757, 0.0, 0.0], [1.8785, 3.2536, 0.0]], "currents'_directions": {"[10-1]": [1.0, 0.0, 0.0], "[1-21]": [0.0, -1.0, 0.0]}, "atoms_A": [["Si", 3.757, 2.169, 7.45], ["Si", 0.0, 0.0, 8.87], ["Co", 3.757, 2.169, 9.734], ["Si", 1.878, 1.085, 10.566], ["Si", 3.757, 2.169, 12.053], ["Co", 1.878, 1.085, 12.85], ["Si", 0.0, 0.0, 13.647], ["Si", 1.878, 1.085, 15.134], ["Co", 0.0, 0.0, 15.966], ["Si", 3.757, 2.169, 16.83], ["Si", 0.0, 0.0, 18.25]]}, "run_times": ["r²SCAN relaxation of a bulk crystal, in VASP, 4 runs (2 to 3 atoms): 14 to 49 s each on 16 vCPUs (AMD EPYC, Intel Xeon).", "r²SCAN bands of a bulk crystal, in VASP (3 atoms): 301 s on 32 vCPUs (AMD EPYC).", "PBEsol relaxation of a bulk crystal, in VASP, 4 runs (2 to 3 atoms): 5 to 26 s each on 16 vCPUs (AMD EPYC, Intel Xeon).", "PBEsol bands of a bulk crystal, in VASP (3 atoms): 138 s on 32 vCPUs (AMD EPYC).", "RPBE relaxation of a bulk crystal, in VASP, 4 runs (2 to 3 atoms): 9 to 20 s each on 16 vCPUs (AMD EPYC, Intel Xeon).", "RPBE bands of a bulk crystal, in VASP (3 atoms): 169 s on 32 vCPUs (AMD EPYC).", "PBEsol relaxation of a film, in VASP, 2 runs (11 atoms): 89 to 365 s each on 16 vCPUs (AMD EPYC, Intel Xeon).", "r²SCAN relaxation of a film, in VASP (11 atoms): 237 s on 16 vCPUs (AMD EPYC).", "r²SCAN single point of a film, in VASP, 2 runs (11 atoms): 198 to 227 s each on 16 vCPUs (AMD EPYC, Intel Xeon).", "r²SCAN bands of a film, in VASP (11 atoms): 5,619 s on 16 vCPUs (AMD EPYC).", "r²SCAN single point of a bulk crystal, in VASP, 2 runs (2 to 3 atoms): 27 to 129 s each on 16 vCPUs (AMD EPYC).", "PBEsol bands of a film, in VASP (11 atoms): 1,563 s on 16 vCPUs (AMD EPYC).", "PBEsol single point of a bulk crystal, in VASP, 2 runs (2 to 3 atoms): 9 to 29 s each on 16 vCPUs (AMD EPYC, Intel Xeon).", "RPBE bands of a film, in VASP (11 atoms): 1,512 s on 16 vCPUs (Intel Xeon).", "RPBE single point of a bulk crystal, in VASP, 2 runs (2 to 3 atoms): 9 to 45 s each on 16 vCPUs (AMD EPYC)."]}